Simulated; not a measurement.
{"step": "Ni(CH2CHCH2)(Cp)* → Ni(CH2CHCH2)* + (Cp)*", "abbreviations": {"Cp": "cyclopentadienyl, C5H5"}, "face": "NiSi₂(111)", "about": "Part of a network of reactions for the thermal atomic layer deposition of NiSi2 on itself. The slab was cut from the crystal at rev-vdW-DF2's lattice (a = 5.437 Å), and is 10.9 Å thick, with its lowest 50% of atoms held and Si outermost. In rev-vdW-DF2 it had the lowest surface energy of 18 endings of 9 low-index faces that aren't polar, each in its smallest cell, at chemical potentials midway between those of the film's equilibria with its two neighbouring solids. In rev-vdW-DF2's tests of this slab with Cl, CO and an adatom, a finer k-mesh than the energies' moved an energy of adsorption by up to 0.02 eV (2.5%), a wider cell (where the site was the same) by 0.009 eV (1.1%), and more held layers by 0.01 eV (1.2%), where the percentages are of those energies' mean size.", "method": "Plane-wave PAW DFT in our DFT code. rev-vdW-DF2 made the structures and vibrations, from starts that learned potentials proposed, and r²SCAN+rVV10, optB88-vdW and RPBE are single points on those structures. optB88-vdW is close kin to rev-vdW-DF2, so their agreement shows little, and RPBE has no dispersion, so it binds large fragments too weakly. A star marks what is adsorbed. Each fragment is alone in its cell on a clean face, where a film that grows is crowded and rough. Energies are electronic, with no zero-point energy unless they say so. The slab is Ni36Si72, with its lowest 54 atoms held, in a cell of 1.15 nm² by 30 Å, with a dipole correction. Its k-mesh is 2×2 shifted for structures and 3×3 shifted for energies, which are extrapolated from a Gaussian smearing of 0.2 eV. Each energy had a search for lower electronic states. rev-vdW-DF2's also tested for a magnet, and the other methods have spin only where it found one. Wavenumbers are with the slab held still, so by the reduced mass the stretch of a bond to one of its atoms is too low, by up to about half where that atom is much the lighter. Reactants and products are each at their lowest found, and apart, from runs that aren't among those timed here. For a metal complex that any cycle doses, a whole silane, H2, O2, O3 and N2O, that is only among the forms in which it lands from the gas. Free molecules and solids were relaxed in rev-vdW-DF2 too, in cells and meshes of their own, and each method has one cutoff for them and the slab. Atoms count as bonded within 1.22 times the sum of their covalent radii plus 0.1 Å, and hollows of different stacking aren't told apart.", "search": "The learned potential PET-MAD began 32 scans, and refined the lowest. Another learned potential climbed from 32 copies of the lowest tops. DFT tried 3 of the lowest paths, and a lower one may exist. Moves between sites and conformers are taken to be faster than the step. One calculator jumped between all these structures, which is the likely cause of any warning on its trajectory's energy.", "known_errors": ["Against 15 barriers of small molecules on Ru, Rh, Ir and NiAl, derived from measurements (three are those of functionals that match molecular beams, one of them RPBE), the mean absolute error was 0.41 eV (46% of the mean size) in rev-vdW-DF2, 0.50 (55%) in r²SCAN+rVV10, 0.35 (39%) in optB88-vdW and 0.16 (18%) in RPBE. On average rev-vdW-DF2 put the 7 from the gas 0.56 eV (77%) too low, the 5 splittings on the surface 0.29 eV (31%) too low and the 3 recombinations 0.28 eV (22%) too high. In rev-vdW-DF2, 29 differences between them of over 0.2 eV (0.87 on average) were 58% off, and 86% had the right sign. So rev-vdW-DF2 missed our pass mark (0.2 eV and 25%, with differences under 50% off and 85% right in sign). RPBE met it. Trends between faces are barely tested. No measured case had a halogen, a precursor or a large ligand, or was on Mo or a silicide.", "In all 26 whole reactions that were checked against tabulated enthalpies (of metal halides, carbonyls and RuO₄), all four methods put the way from the gaseous precursor to the film too far uphill, by a mean 1.6 to 1.9 eV a molecule (47% to 57% of the mean size). Their spread doesn't show this error, and how it's shared among the steps is unknown.", "A random 162 steps were searched again on PET-MAD alone, about three times as hard and from another seed. In rev-vdW-DF2 its top was over 0.1 eV lower (about 14% of a typical barrier) in 24, and that much higher in 11. Only 10 of the lower ones were converged saddles that lead to the products, and those were at most 0.5 eV lower.", "As a test of the program alone, VASP made r²SCAN+rVV10 single points on the same structures for 1099 steps of smaller fragments without spin. Its barriers differed from our DFT code's by a mean 0.004 eV (0.6% of their mean size), and by at most 0.03."], "outcome": "The top is a saddle that was converged on DFT's forces, with a negative curvature along its mode. DFT relaxations from its two sides gave the structures before and after it. Those could stop at 0.05 eV/Å, so either may be a shelf and no true minimum. It's the highest point of a path of several stages, not all of which DFT followed. The reactants are still whole on both sides of this saddle, so it only changes how they're bound. A further search went on from there towards the products, and its top lies 0.38 eV lower in rev-vdW-DF2.", "top_above_the_reactants_eV": {"rev-vdW-DF2": 0.43, "r²SCAN+rVV10": 0.59, "optB88-vdW": 0.4, "RPBE": 0.46, "range": "0.19 eV, 40% of their mean size (0.19 eV without RPBE)"}, "top_above_the_free_molecule_eV": {"rev-vdW-DF2": -1.28, "r²SCAN+rVV10": -1.35, "optB88-vdW": -1.44, "RPBE": 0.01, "range": "1.45 eV, 142% of their mean size (0.16 eV without RPBE)", "signs": "too near zero to tell"}, "reaction_energy_eV": {"rev-vdW-DF2": -1.26, "r²SCAN+rVV10": -1.28, "optB88-vdW": -1.2, "RPBE": -1.2, "range": "0.08 eV, 6% of their mean size (0.08 eV without RPBE)", "signs": "agree"}, "rates": {"about": "By transition-state theory, at kT/h over the highest in free energy of the top and the two sides, with no tunnelling, diffusion or count of equivalent paths. Where two fragments meet, a constant is per site, and is to be multiplied by both coverages. The adsorbate's atoms vibrate harmonically on a rigid slab, with imaginary modes and those under 50 cm⁻¹ raised to that, which understates the entropy of what is loosely bound.", "°C": [200, 300, 400], "forward": {"rev-vdW-DF2_zero_point_change_to_the_top_eV": -0.03, "rev-vdW-DF2_prefactor_over_the_top_at_300_°C_per_s": "8.9e+12", "log10_rate_constant_per_s": {"rev-vdW-DF2": [8.6, 9.4, 10.0], "r²SCAN+rVV10": [7.0, 8.1, 8.8], "optB88-vdW": [9.0, 9.7, 10.2], "RPBE": [8.4, 9.2, 9.8], "range": [2.0, 1.6, 1.4], "range_without_RPBE": [2.0, 1.6, 1.4]}}, "backward": {"rev-vdW-DF2_zero_point_change_to_the_top_eV": -0.01, "rev-vdW-DF2_prefactor_over_the_top_at_300_°C_per_s": "4.3e+12", "log10_rate_constant_per_s": {"rev-vdW-DF2": [-5.3, -2.2, 0.1], "r²SCAN+rVV10": [-7.1, -3.7, -1.2], "optB88-vdW": [-4.3, -1.3, 0.8], "RPBE": [-4.9, -1.8, 0.3], "range": [2.8, 2.4, 2.0], "range_without_RPBE": [2.8, 2.4, 2.0]}}, "from_the_gas": {"about": "Of an ideal gas that is trapped at every collision, and then either leaves or takes this step, on 15 sites a nm².", "collisions_per_site_and_s_at_10_Pa": [6300.0, 5700.0, 5300.0], "log10_chance_per_collision": {"rev-vdW-DF2": [0.0, 0.0, 0.0], "r²SCAN+rVV10": [0.0, 0.0, 0.0], "optB88-vdW": [0.0, 0.0, 0.0], "RPBE": [-5.8, -5.6, -5.4], "range": [5.8, 5.6, 5.4], "range_without_RPBE": [0.0, 0.0, 0.0]}}}, "in_rev-vdW-DF2": {"apart": {"Ni(CH2CHCH2)(Cp)*": "Ni to 1 Si; C to 1 Si", "Ni(CH2CHCH2)*": "Ni to 3 Ni and 4 Si; C to 1 Si", "(Cp)*": "C to 1 Si"}, "along_the_path": {"before": {"eV_against_the_top_on_the_structures_mesh": -0.41, "parting_Ni1–C14_Å": 2.13, "bonded": "Ni to 1 Si; C to 1 Si"}, "top": {"eV_against_the_top_on_the_structures_mesh": 0.0, "parting_Ni1–C14_Å": 2.1, "bonded": "Ni to 2 Si; C to 1 Si"}, "after": {"eV_against_the_top_on_the_structures_mesh": -0.15, "parting_Ni1–C14_Å": 2.19, "bonded": "Ni to 1 Ni and 2 Si; C to 1 Si"}}, "at_the_top": {"bonds_to_the_slab_Å": {"Ni1–Si(s)": [2.31, 2.85], "C7–Si(s)": [1.91]}, "own_bonds_Å": {"Ni1–C2": 2.07, "Ni1–C5": 2.19, "C2–C5": 1.39, "C5–C7": 1.5, "C10–C12": 1.42, "Ni1–C14": 2.1, "C12–C14": 1.42, "Ni1–C16": 2.18, "C14–C16": 1.44, "C10–C18": 1.4, "C16–C18": 1.43}, "bader_charge_e": -0.67, "bader_charges_e": {"Ni1": 0.28, "C2": -0.13, "C5": -0.09, "C7": -0.61, "C10": -0.05, "C12": -0.09, "C14": -0.14, "C16": -0.13, "C18": -0.06}, "work_function_eV": {"clean": 4.74, "with_it": 4.2}, "largest_move_of_a_slab_atom_Å": 0.19, "wavenumbers_cm-1": "67i 30 75 82 102 106 113 146 151 166 224 291 312 393 433 534 561 566 687 700 729 767 783 802 806 840 865 871 894 946 988 1012 1033 1043 1046 1100 1115 1169 1243 1247 1298 1327 1364 1379 1404 1428 1487 2909 2968 3031 3060 3100 3112 3121 3129 3132 3139", "structure_Å": "Ni1 0.00 0.00 1.95; C2 0.78 1.73 2.77; H3 0.18 1.77 3.68; H4 0.76 2.63 2.15; C5 1.87 0.87 2.68; H6 2.02 0.14 3.48; C7 3.11 1.21 1.90; H8 3.47 2.20 2.21; H9 3.91 0.48 2.11; C10 -0.57 -0.55 4.58; H11 -0.09 -0.19 5.49; C12 -0.10 -1.61 3.76; H13 0.73 -2.27 3.97; C14 -0.98 -1.73 2.64; H15 -1.01 -2.58 1.96; C16 -1.92 -0.66 2.73; H17 -2.79 -0.51 2.09; C18 -1.68 0.03 3.95; H19 -2.23 0.91 4.29; Si(s) 1.14 -1.88 0.13; Si(s) -0.72 1.25 0.14; Si(s) 3.04 1.30 -0.01"}}, "run_times": ["a search for a fragment's poses with the learned potential PET-MAD (127 atoms): 819 s on 16 vCPUs (AMD EPYC).", "a search for a step's saddles with the learned potential PET-MAD, 2 runs (127 atoms): 2,546 to 2,595 s each on 16 vCPUs (AMD EPYC, Intel Xeon).", "rev-vdW-DF2 search for a saddle and its ends in our DFT code, with the learned potential PET-MAD choosing the steps, 3 runs (127 atoms): 393 to 2,685 s each on 16 vCPUs (AMD EPYC).", "rev-vdW-DF2 relaxation of a slab in our DFT code (108 atoms): 33 s on 16 vCPUs (AMD EPYC).", "rev-vdW-DF2 single point on a slab in our DFT code, with a search for lower electronic states, 3 runs (108 to 127 atoms): 26 to 588 s each on 16 vCPUs (AMD EPYC, Intel Xeon).", "r²SCAN+rVV10 single point on a slab in our DFT code, with a search for lower electronic states, 2 runs (108 to 127 atoms): 154 to 304 s each on 16 vCPUs (AMD EPYC).", "optB88-vdW single point on a slab in our DFT code, with a search for lower electronic states, 2 runs (108 to 127 atoms): 47 to 122 s each on 16 vCPUs (AMD EPYC, Intel Xeon).", "RPBE single point on a slab in our DFT code, with a search for lower electronic states, 2 runs (108 to 127 atoms): 34 to 285 s each on 16 vCPUs (AMD EPYC, Intel Xeon).", "searches for saddles and their ends with a learned potential, and not DFT (127 atoms): 21 s on one shared H100.", "rev-vdW-DF2 force constants of an adsorbate by finite differences in our DFT code, 4 runs (127 atoms): 451 to 1,515 s each on 16 vCPUs (AMD EPYC, Intel Xeon)."]}